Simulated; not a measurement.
{"formula": "PrErH2Cl4", "space_group": "P-6m2", "property": "point defect", "of": {"defect": "S on Cl's site", "site": ["Cl", "2h", "1/3", "2/3", 0.3691]}, "method": {"name": "HSE06 supercell at one k-point, with the atoms held where r²SCAN+rVV10 left them after a search in PBEsol, and corrected for its size", "program": "VASP 6.6.1, with our DFT code for the band gap and the permittivities, and pydefect 0.10.1 for the correction"}, "notes": ["Charges from +1 to −1 were calculated, in a supercell of 56 atoms whose images lie 10.1 Å apart. There, at one mean-value k-point, away from Γ, VASP relaxed eleven defect structures with PBEsol, and then, with r²SCAN+rVV10, the best at each charge that the defect held. A relaxation stops, often at its first step in the second functional, once it is predicted to gain under 4 meV more in the first or 8 meV in the second, and that gain is counted. One that runs out of steps may have up to 50 meV left. The size correction (after Kumagai and Oba) uses a static permittivity of 3.8 to 8.7 by axis. Of two sites it is on the one that is lowest at a charge of −1, by 0.09 eV in PBEsol. Its other charges were started only there, and on another site its levels may differ.", "VASP then ran HSE06 on three of the defect's structures and on the perfect cell, with the atoms held. Those are the states that were stable in r²SCAN or might become so, and the hybrid hasn't tested any other charge. The valence-band top is the perfect cell's highest level, moved by r²SCAN's step from its k-point to the true top, and the gap of 5.0 eV is HSE06's by our DFT code. The 4f electrons of Pr and Er are held in the core, so any band edge, level or trapping that they would bring is left out.", "Only the nearest neighbours are listed, so longer bonds may be left out.", "The remaining notes are on the crystal's structure and ground state.", "Pr and Er are calculated as trivalent, with their 4f electrons held in the core, so those moments and levels are left out. Their PAW files are pslibrary's, regenerated with an added f projector that was set by agreement with VASP.", "The gap in r²SCAN+rVV10 is usually too narrow, but the 4f levels that are left out, above all Pr's and Tb's, can really lie inside a wide gap, and make the real one narrower still."], "caution": "Some of these results are doubtful; see the notes after them.", "structure": {"cell": {"a": 3.813, "c": 12.943}, "sites": [["Pr", "1a", 0, 0, 0], ["Er", "1b", 0, 0, 0.5], ["H", "1c", "1/3", "2/3", 0], ["H", "1f", "2/3", "1/3", 0.5], ["Cl", "2h", "1/3", "2/3", 0.3691], ["Cl", "2i", "2/3", "1/3", 0.1424]], "relaxed_in": "r²SCAN+rVV10", "starting_structure": "a calculated one from the Open Quantum Materials Database"}, "values": {"host_band_gap_eV": 5.0, "stable_charges": [1, -1], "transition_levels": [{"charges": "+1/-1", "above_valence_band_eV": 2.91, "below_conduction_band_eV": 2.09}]}, "ground_state": {"method": "r²SCAN+rVV10", "program": "our DFT code", "energy_above_hull_meV_per_atom": 31, "magnetic_order_without_4f_moments": "none"}, "notes_on_the_results": {"notes": ["As the Fermi level rises through the gap, the defect's charge goes from +1 to −1. (+1/−1) lies 2.91 eV above the valence-band top and 2.09 eV below the conduction-band bottom. It takes more than one electron at once (negative U), and there the charge 0 lies 0.93 eV higher.", "Counting from the valence-band top, the study from r²SCAN+rVV10's energies, in the same gap, has (+1/−1) at 2.80 eV.", "At a charge of −1, it has 3 Er at 2.65 Å, 3 H at 2.82 Å and 1 Cl at 3.42 Å, where Cl had 3 Er at 2.78 Å, 3 H at 2.78 Å and 1 Cl at 3.39 Å. At a charge of +1, it has 3 H at 1.36 to 2.82 Å, 3 Er at 2.73 to 2.80 Å and 1 Cl at 3.11 Å, where Cl had 3 Er at 2.78 Å, 3 H at 2.78 Å and 1 Cl at 3.39 Å, and lies 0.3 Å off the site, and one H atom has moved 3.4 Å off its site.", "HSE06 often makes so wide a gap too narrow, by a few tenths of an eV or, in the widest, by over 2 eV, so levels may lie further from one edge or both than is given, and one just inside the true gap may be missed."], "on_the_method": {"known_error": "Only two deep acceptors' levels were checked, which were 0.06 and 0.13 eV deeper than measured."}}, "run_times": {"this_property": ["Our DFT code, r²SCAN single point, 2 runs (8 atoms): 4 s (72 k-points) and 5 s (300 k-points) on 4 vCPUs (AMD EPYC).", "Our DFT code, r²SCAN single point with band energies, 3 runs (8 atoms): from 8 s (72 k-points, bands at 8 k-points) to 15 s (72 k-points, bands at 64 k-points) on 4 vCPUs (Intel Xeon), summing to 31 s.", "Our DFT code, HSE06 single point with band energies (8 atoms, 50 k-points, bands at 1 k-point): 13 s on 16 vCPUs (AMD EPYC).", "Our DFT code, r²SCAN DFPT Γ-point phonons, permittivity and Born charges with their ground state (8 atoms, 72 k-points, 72-point k-mesh for the field's response in a reduced basis, 200-point k-mesh for the sum of the electric susceptibility): 1.7 min on 4 vCPUs (AMD EPYC).", "pydefect, finite-size charge corrections, 12 runs: 2 to 4 s each on 4 vCPUs, summing to 26 s.", "Its runs, timed or not, include those on the perfect crystal, and the semilocal search for the defect's structures."]}}